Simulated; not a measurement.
{"formula": "SrMg22Zn6", "space_group": "Fm-3m", "property": "relaxed structure and formation energy", "method": {"name": "r²SCAN", "program": "dft", "known_error": "On alloys and other crystals with few anions or none in our tests, it missed measured formation enthalpies by 0.05 eV per atom and volumes by 1.5% on average. Its competing phases and elements may have used any of our builds. Put on one zero, their energies agreed within 0.13 meV per atom in nine of ten, but about one magnetic run in fifty ended in another state."}, "notes": ["A learned potential took the relaxation's first steps, and DFT finished it. No distortion of lower symmetry was looked for, except any that an order of spins or orbitals brings, so the crystal may be unstable against one.", "The hull is built from a list of measured and predicted phases of these elements, in the same method. Most of those were relaxed by a learned potential and then loosely by DFT, which in a few left the potential's cell as it was.", "The states at the Fermi level are averaged over about 0.1 eV.", "A label such as Mg1 counts that element's sites, in the structure's order.", "The formation energy is relative to fcc Sr (ferromagnetic in r²SCAN, unlike the real metal; the moments lower that metal by about 8 meV per Sr atom), hcp Mg and hcp Zn.", "Our list of phases has no other structure of this formula, so none was compared."], "values": {"formation_energy_eV_per_atom": -0.013, "energy_above_hull_meV_per_atom": 61, "cohesive_energy_eV_per_atom": 1.68, "band_gap_eV": 0.0, "states_at_fermi_level_per_eV_per_atom": 0.39, "unenhanced_sommerfeld_coefficient_mJ_per_K2_per_mol_of_atoms": 0.92, "density_g_per_cm3": 2.61, "volume_Å3_per_atom": 22.24, "magnetic_order": "none", "dimensions_of_bonding": 3, "is_polar": false, "nearest_neighbours_Å": {"Mg–Zn": 2.68, "Mg–Mg": 2.93, "Sr–Mg": 3.38}, "neighbours": {"Sr": "12 Mg at 3.38 Å and 6 Zn at 3.59 Å", "Mg1": "4 Mg at 3.18 Å [tetrahedron]", "Mg2": "3 Zn at 2.81 Å and 10 Mg (1 at 3.18, 3 at 3.19 and 6 at 3.38 Å)", "Mg3": "2 Zn at 2.68 Å, 9 Mg (1 at 2.93 and 8 at 3.38 Å) and 1 Sr at 3.38 Å", "Zn": "8 Mg (4 at 2.68 and 4 at 2.81 Å) and 1 Sr at 3.59 Å"}, "lowest_mixture_of_other_formulas": [{"formula": "SrMg9Zn2", "space_group": "I4_1/amd", "share_of_atoms": 0.414, "formation_energy_eV_per_atom": -0.096, "structure_is_from": "Alexandria"}, {"formula": "Mg", "share_of_atoms": 0.379}, {"formula": "MgZn2", "space_group": "P6_3/mmc", "share_of_atoms": 0.207, "formation_energy_eV_per_atom": -0.165, "structure_is_from": "the Materials Project"}], "energy_above_that_mixture_meV_per_atom": 61}, "structure": {"cell": {"a": 13.715}, "sites": [["Sr", "4a", 0, 0, 0], ["Mg", "8c", 0.25, 0.25, 0.25], ["Mg", "32f", 0.3838, 0.3838, 0.3838], ["Mg", "48h", 0, 0.1745, 0.1745], ["Zn", "24e", 0.2618, 0, 0]], "relaxed_in": "r²SCAN", "before_relaxation": {"source": "a calculated one from the Alexandria database", "space_group": "Fm-3m", "cell": {"a": 13.819}, "sites": [["Sr", "4a", 0, 0, 0], ["Mg", "8c", 0.25, 0.25, 0.25], ["Mg", "32f", 0.3839, 0.3839, 0.3839], ["Mg", "48h", 0, 0.1741, 0.1741], ["Zn", "24e", 0.2624, 0, 0]]}}, "notes_on_the_results": {"notes": ["No moments survive from a start with parallel spins."]}, "run_times": {"relaxation_and_ground_state": ["The learned potential PET-MAD, first guess at the structure, which DFT may not use (29 atoms): 10 s on 4 vCPUs (Intel Xeon).", "r²SCAN single point, 2 runs (29 atoms): 33 s (4×4×4 k-mesh, light settings) and 38 s (16 k-points, spin-polarised) on 4 vCPUs (Intel Xeon).", "r²SCAN single point, 2 runs (29 atoms): 17 s (5×5×5 k-mesh) and 18 s (4×4×4 k-mesh, spin-polarised, light settings) on 16 vCPUs (Intel Xeon).", "r²SCAN relaxation (29 atoms, 4×4×4 k-mesh, 4 steps): 17 s on 16 vCPUs (Intel Xeon).", "r²SCAN single point with band energies (29 atoms, 4×4×4 k-mesh, bands at 32 k-points): 29 s on 16 vCPUs (Intel Xeon).", "Together these used 27 vCPU-minutes."]}}